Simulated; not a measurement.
{"formula": "SrPt2ZnGa2", "space_group": "P-3m1", "property": "electric field gradients and quadrupole couplings", "method": {"name": "r²SCAN", "program": "dft", "known_error": "These runs use's own PAW data, which differ from the ground state's."}, "notes": ["The gradients are for atoms at rest. Vzz is the tensor's principal value of largest size. A coupling is the size of eQVzz/h, for the isotope's tabulated quadrupole moment Q (Stone, IAEA, INDC(NDS)-0833, 2021).", "Spin–orbit coupling is left out, which can move the gradients at and beside Pt. In our tests it moved some heavy elements' by next to nothing, and Bi's in Bi₂Se₃ by over half.", "We haven't compared a gradient at Pt with measurement, so the known error doesn't cover it."], "caution": "Some of these results are doubtful; see the notes after them.", "structure": {"cell": {"a": 4.319, "c": 7.23}, "sites": [["Sr", "1a", 0, 0, 0], ["Pt", "2d", "1/3", "2/3", 0.323], ["Zn", "1b", 0, 0, 0.5], ["Ga", "2d", "1/3", "2/3", 0.6906]], "relaxed_in": "r²SCAN", "starting_structure": "a calculated one from the Alexandria database"}, "values": {"sites": {"Sr": {"Vzz_1e21_V_per_m2": -3.87, "asymmetry": 0.0, "isotope": "87Sr", "quadrupole_coupling_size_MHz": 28.5, "highest_NQR_line_MHz": 4.76}, "Pt": {"Vzz_1e21_V_per_m2": 10.8, "asymmetry": 0.0, "Vzz_axis": "along c (towards a neighbouring Ga)"}, "Zn": {"Vzz_1e21_V_per_m2": 3.02, "asymmetry": 0.0, "isotope": "67Zn", "quadrupole_coupling_size_MHz": 8.9, "highest_NQR_line_MHz": 2.67}, "Ga": {"Vzz_1e21_V_per_m2": 7.8, "asymmetry": 0.0, "isotope": "69Ga", "quadrupole_coupling_size_MHz": 32.2, "highest_NQR_line_MHz": 16.1}}}, "ground_state": {"method": "r²SCAN", "program": "dft", "energy_above_hull_meV_per_atom": 27, "magnetic_order": "none"}, "notes_on_the_results": {"notes": ["By Löwdin's projections in the DFT code, Pt's d orbitals hold 9.10 electrons, and dxy + dx²−y² − (dxz + dyz)/2 − dz² is −0.06, with z along the axis of Vzz. These counts move charge from anions to cations, so they compare only between sites with like neighbours, and to about 0.03 electron. A positive imbalance makes Vzz more positive, but uneven p orbitals, which aren't counted, often outweigh it.", "The gradient at Pt is what is left of large parts that cancel.", "At Sr, Zn and Ga, a coarser mesh of k-points may change the gradient by up to a quarter, or by 0.04 × 10²¹ V/m² where it is small."]}, "run_times": {"this_property": ["r²SCAN single point with electric field gradients (6 atoms, 3,600 k-points): 51 s on 4 vCPUs (Intel Xeon).", "r²SCAN single point with electric field gradients on a coarser k-mesh as a check (6 atoms, 1,944 k-points): 13 s on 4 vCPUs (AMD EPYC).", "r²SCAN single point (6 atoms, 972 k-points): 22 s on 4 vCPUs (AMD EPYC).", "Together these used 5.7 vCPU-minutes."]}}